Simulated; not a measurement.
{"formula": "LuVO4", "space_group": "I4_1/a", "property": "Seebeck coefficient against doping and temperature", "of": {"carriers": "holes"}, "method": {"name": "Boltzmann equation at a constant relaxation time, on r²SCAN's bands with spin–orbit coupling", "program": "The DFT code and BoltzTraP2 26.3.1"}, "notes": ["r²SCAN puts lutetium's filled 4f level too high, which may make the holes too heavy. In our tests on 66 wide-gap oxides of Lu, their conductivity mass in r²SCAN was typically 1.5 times that on HSE06's bands, and in 20 it was over twice that.", "BoltzTraP2 interpolated the bands from 104 k-points that symmetry leaves distinct, and misses further points near the edges by about 1 meV.", "Each mass is that of one parabolic band with as many holes and the same conductivity or Seebeck coefficient.", "The values without an axis are for grains of all orientations side by side.", "While one sign of carrier conducts, the coefficient depends on how the relaxation time changes with energy, and not on its length. The second set of values has scattering in proportion to the density of states, which in doped crystals missed measurements by more, nearly always falling short, and sometimes had the wrong sign.", "Doping only moves the Fermi level in the static crystal's bands, which is crude at 10²¹ per cm³. Phonon drag and polarons are left out, and whether the crystal can be so doped or so heated isn't calculated.", "The remaining notes are on the crystal's structure and ground state.", "A real form can lie above another if it is made at high pressure or temperature. DFT can also misrank two forms, as r²SCAN puts rutile above anatase, and hcp Co above bcc.", "In our tests on thirteen oxides of pentavalent V, the gap in r²SCAN was from 13% narrower than the measured one to 30% wider, and more often wider."], "caution": "Some of these results are doubtful; see the notes after them.", "structure": {"origin_choice": 2, "cell": {"a": 4.97, "c": 10.992}, "sites": [["Lu", "4a", 0, 0.25, 0.125], ["V", "4b", 0, 0.25, 0.625], ["O", "16f", 0.1502, 0.006, 0.2938]], "relaxed_in": "r²SCAN", "starting_structure": "a calculated one from the Materials Project"}, "values": {"net_doping_per_cm3": [1e+18, 1e+19, 1e+20, 1e+21], "seebeck_coefficient_microvolt_per_K": {"300 K": [726, 527, 332, 156], "600 K": [815, 617, 419, 226], "900 K": [857, 658, 460, 263]}, "seebeck_coefficient_with_scattering_by_density_of_states_microvolt_per_K": {"300 K": [639, 442, 251, 99], "600 K": [751, 552, 356, 170], "900 K": [805, 606, 409, 215]}, "seebeck_coefficient_by_axis_microvolt_per_K": {"a": {"300 K": [727, 529, 334, 159], "600 K": [816, 618, 420, 227], "900 K": [855, 657, 458, 261]}, "c": {"300 K": [712, 514, 317, 127], "600 K": [799, 601, 403, 213], "900 K": [874, 676, 478, 288]}}, "conductivity_over_relaxation_time_1e18_per_ohm_m_s": {"300 K": [0.0081, 0.081, 0.8, 7.5], "600 K": [0.0066, 0.066, 0.66, 6.3], "900 K": [0.0053, 0.053, 0.53, 5.1]}, "conductivity_over_relaxation_time_by_axis_1e18_per_ohm_m_s": {"a": {"300 K": [0.011, 0.11, 1.1, 10], "600 K": [0.0091, 0.091, 0.91, 8.7], "900 K": [0.0073, 0.073, 0.72, 7.0]}, "c": {"300 K": [0.0024, 0.024, 0.24, 2.1], "600 K": [0.0016, 0.016, 0.16, 1.5], "900 K": [0.0013, 0.013, 0.13, 1.2]}}, "fermi_level_below_the_valence_band_top_eV": {"300 K": [-0.15, -0.09, -0.02, 0.05], "600 K": [-0.36, -0.24, -0.12, 0.01], "900 K": [-0.6, -0.42, -0.24, -0.06]}, "conductivity_mass_in_electron_masses": {"300 K": [3.5, 3.5, 3.5, 3.7], "600 K": [4.3, 4.3, 4.3, 4.5], "900 K": [5.3, 5.3, 5.3, 5.6]}, "seebeck_mass_in_electron_masses": {"300 K": [6.0, 6.0, 6.1, 6.5], "600 K": [6.0, 6.0, 6.0, 6.0], "900 K": [5.5, 5.5, 5.5, 5.4]}, "highest_power_factor_over_relaxation_time_1e10_W_per_m_K2_s": {"300 K": 18, "600 K": 32, "900 K": 35}, "doping_at_that_power_factor_per_cm3": {"300 K": 1e+21, "600 K": 1e+21, "900 K": 1e+21}, "seebeck_coefficient_at_that_power_factor_microvolt_per_K": {"300 K": 156, "600 K": 226, "900 K": 263}, "gap_of_these_bands_eV": 2.93}, "ground_state": {"method": "r²SCAN", "program": "dft", "energy_above_hull_meV_per_atom": 21, "magnetic_order": "none"}, "notes_on_the_results": {"notes": ["The bands have a gap of 2.93 eV, against a gap of 2.94 eV without spin–orbit coupling.", "Within 0.3 eV of their top, the valence bands have maxima at Γ (one valley), at Γ (one valley, 0.02 eV lower) and at a point near k = (0, 0, 0.4) (2 valleys, 0.24 eV lower). Here k is in the reciprocal axes of the conventional cell. Valleys with a barrier of under 15 meV between them count as one.", "The highest power factor is sought among the dopings of 10¹⁷ to 10²¹ per cm³ that give the coefficient the carriers' own sign, and leave the Fermi level within 0.5 eV of the gap. At 300, 600 and 900 K it is still rising at one of those limits.", "The remaining notes are on the crystal's structure and ground state.", "The crystal lies 21 meV per atom above another structure of this formula, a measured one (COD 9013518) in space group I4_1/amd."], "on_the_method": {"known_error": "In our only tests with gaps over 1 eV in r²SCAN, on three oxides and TiCoSb, whose gaps reach 2.2 eV, it fell short of all 14 measured coefficients, typically by a third."}}, "run_times": {"this_property": ["r²SCAN+SOC single point with band energies, 2 runs (12 atoms, 75 k-points): 10 s (bands at 49 k-points) and 11 s (bands at 75 k-points) on 16 vCPUs (AMD EPYC).", "BoltzTraP2, band interpolation and Boltzmann transport (12 atoms, 16 bands, 104 irreducible k-points): 10 s on 4 vCPUs (AMD EPYC).", "BoltzTraP2, band interpolation and search for valleys (12 atoms, 16 bands, 104 irreducible k-points): 2 s on 4 vCPUs (AMD EPYC).", "Together these used 6.4 vCPU-minutes."]}}